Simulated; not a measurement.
{"formula": "Cu2U3S7", "space_group": "P6_3", "property": "relaxed structure and formation energy", "method": {"name": "r²SCAN", "program": "dft", "known_error": "On compounds of Pa to Cm in our tests, with or without rVV10, it missed over 50 measured formation enthalpies by 0.07 to 0.08 eV per atom and 147 volumes by 2.2% on average. Its competing phases and elements may have used any of our builds. Put on one zero, their energies agreed within 0.13 meV per atom in nine of ten, but about one magnetic run in fifty ended in another state."}, "notes": ["A learned potential took the relaxation's first steps, and DFT finished it. No distortion of lower symmetry was looked for, except any that an order of spins or orbitals brings, so the crystal may be unstable against one.", "The values with spin–orbit coupling rest on a further run, with no atom moved and the spins started along c. All the others leave it out. With Pa to Cm we haven't tested the coupling's effect on the formation energy against measurement, and it can differ much between functionals and between programs.", "The hull is built from a list of measured and predicted phases of these elements, in the same method. Most of those were relaxed by a learned potential and then loosely by DFT, which in a few left the potential's cell as it was.", "In our tests the cohesive energies of 22 transition metals missed by 0.4 eV per atom on average, and a compound carries its elements' errors in proportion.", "In our tests the cohesive energies of Th to Cm missed by up to 1 eV per atom.", "A label such as Cu1 counts that element's sites, in the structure's order.", "The formation energy is relative to fcc Cu, α-U and orthorhombic S₈.", "Our list of phases has no other structure of this formula, so none was compared.", "A partly filled 5f shell has several states in r²SCAN, and a calculation can end in one that is up to 0.1 eV per atom above the lowest, with another gap and another ranking of the magnetic orders.", "The moments on uranium are the spins alone, without the orbital moment, which opposes the spin and is usually as large or larger. The real moments on uranium, and their order, may be quite different, or they may vanish.", "Uranium has no stable isotope, so this crystal is radioactive.", "r²SCAN can choose the wrong magnetic order, or give one to a crystal that really has none."], "structure": {"cell": {"a": 9.772, "c": 5.745}, "sites": [["Cu", "2a", 0, 0, 0], ["Cu", "2b", "1/3", "2/3", 0.1509], ["U", "6c", 0.1506, 0.3803, 0.5374], ["S", "2b", "1/3", "2/3", 0.7573], ["S", "6c", 0.0852, 0.5695, 0.2888], ["S", "6c", 0.1067, 0.258, 0.0164]], "relaxed_in": "r²SCAN", "before_relaxation": {"source": "a calculated one from the Materials Project", "space_group": "P6_3", "cell": {"a": 9.76, "c": 5.741}, "sites": [["Cu", "2a", 0, 0, 0], ["Cu", "2b", "1/3", "2/3", 0.1513], ["U", "6c", 0.151, 0.3801, 0.5378], ["S", "2b", "1/3", "2/3", 0.7579], ["S", "6c", 0.0844, 0.5687, 0.2893], ["S", "6c", 0.1071, 0.258, 0.0164]]}}, "values": {"formation_energy_eV_per_atom": -1.486, "energy_above_hull_meV_per_atom": 0, "cohesive_energy_eV_per_atom": 5.22, "band_gap_eV": 0.43, "gap_is_direct": false, "least_direct_gap_eV": 0.47, "density_g_per_cm3": 7.45, "volume_Å3_per_atom": 19.8, "magnetic_order": "ferromagnetic", "kind_of_order_is_decided_in_this_method": true, "net_moment_μB_per_formula_unit": 6.0, "formation_energy_with_spin_orbit_eV_per_atom": -1.481, "band_gap_with_spin_orbit_eV": 0.36, "dimensions_of_bonding": 3, "is_polar": true, "nearest_neighbours_Å": {"Cu–S": 2.2, "U–S": 2.65}, "neighbours": {"Cu1": "3 S at 2.20 Å, 2 Cu at 2.87 Å and 3 U at 3.25 Å [CuS₃ trigonal plane]", "Cu2": "4 S at 2.26 Å and 3 U at 3.31 Å [CuS₄ tetrahedron]", "U": "8 S at 2.65 to 3.17 Å and 2 Cu at 3.25 and 3.31 Å", "S1": "1 Cu at 2.26 Å and 3 U at 2.76 Å", "S2": "1 Cu at 2.26 Å and 3 U (1 at 2.65, 1 at 2.77 and 1 at 2.96 Å)", "S3": "1 Cu at 2.20 Å and 4 U at 2.82 to 3.17 Å"}, "lowest_mixture_of_other_formulas": [{"formula": "Cu3U6S14", "space_group": "P3", "share_of_atoms": 0.958, "formation_energy_eV_per_atom": -1.509, "structure_is_from": "Alexandria"}, {"formula": "Cu", "share_of_atoms": 0.042}], "energy_above_that_mixture_meV_per_atom": -40}, "notes_on_the_results": {"notes": ["Through its 3 S, Cu1 shares edges with 3 U, and corners with 6 U. Through its 4 S, Cu2 shares edges with 3 U, and corners with 6 U. Through its 8 S, U shares faces with 2 U, edges with 2 Cu and 4 U, and corners with 4 Cu and 6 U.", "The relaxed crystal is itself among the listed phases, one from the Materials Project, and the Materials Project or the COD lists a sample in its space group.", "The band gap is indirect, from a point near k = (0.09, 0, 0) to a point near k = (0.17, 0.17, 0). At their nearest, the two edges' k-points lie 0.16 Å⁻¹ apart. Both edges of the gap belong to the majority spin. The least direct gap within one spin lies at a point near k = (0.17, 0, 0). r²SCAN puts the filled 5f levels of uranium too high and the empty ones too low, so the real gap may be much wider than r²SCAN's. Here k is in the reciprocal axes of the conventional cell.", "Spin–orbit coupling changes the gap by at most a third, and on average narrows the direct gaps by under a third of the least one, so the bands are taken not to be inverted by it."]}, "run_times": {"relaxation_and_ground_state": ["The learned potential PET-OMat, first guess at the structure, which DFT may not use (24 atoms): 11 s on 4 vCPUs (AMD EPYC).", "r²SCAN single point, 3 runs (24 atoms): from 40 s (45 k-points, light settings) to 74 s (36 k-points, spin-polarised) on 4 vCPUs (AMD EPYC), summing to 3.0 min.", "r²SCAN single point, 14 runs (spin-polarised): from 23 s (24 atoms, 72 k-points, light settings) to 2.8 min (48 atoms, 36 k-points, light settings) on 16 vCPUs (AMD EPYC), summing to 14 min.", "r²SCAN relaxation (24 atoms, 45 k-points, spin-polarised, 7 steps): 7.9 min on 16 vCPUs (AMD EPYC).", "r²SCAN single point with band energies, 4 runs (24 atoms, spin-polarised): from 36 s (45 k-points, bands at 15 k-points) to 67 s (128 k-points, bands at 50 k-points) on 16 vCPUs (AMD EPYC), summing to 3.5 min.", "r²SCAN+SOC single point with band energies, 2 runs (24 atoms, 45 k-points): 83 s (bands at 15 k-points) and 89 s (with a search for the band edges over many further k-points) on 16 vCPUs.", "Together these used 7.8 vCPU-hours."]}}